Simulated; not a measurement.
{"formula": "EuMo6Se8", "space_group": "R-3", "property": "Mössbauer parameters", "of": {"nucleus": "151Eu"}, "method": {"name": "r²SCAN", "program": "dft", "known_error": "In our tests its isomer shifts missed 26 measured ones by 1.3 mm/s on average, of a range of 14."}, "notes": ["The parameters are for atoms at rest. Velocities are for the γ ray of 21.54 keV. The coupling is eQVzz, for the ground level's tabulated quadrupole moment Q of +903 mb (Stone, IAEA, INDC(NDS)-0833, 2021).", "The isomer shift is against EuF₃, from the density at the nucleus by a straight line that is fitted to the measured shifts of 26 sites. It spreads the shifts of Eu(II) about half as widely again as they are measured. For Eu(III) it has held only in oxides and a fluoride. Beside Cl and Br, r²SCAN left that ion partly divalent, and its shift 4 mm/s too low. We haven't compared this nucleus's calculated couplings with measured ones.", "Spin–orbit coupling is left out, which can move the gradients at and beside Eu. In our tests it moved some heavy elements' by next to nothing, and Bi's in Bi₂Se₃ by over half.", "The gradients are those of the magnetic state, whose order, uneven filling of the orbitals or slight distortion can give a site a gradient or an asymmetry that the structure's symmetry forbids.", "In a metal, Eu that is really trivalent or of intermediate valence can come out too nearly divalent, with a shift that is several mm/s too low.", "The remaining notes are on the crystal's structure and ground state.", "r²SCAN can make the volume of a compound of divalent Eu 5% too small.", "r²SCAN can choose the wrong magnetic order in a metal."], "caution": "The crystal's structure or ground state is in some doubt; see the notes after the results.", "values": {"sites": {"Eu": {"isomer_shift_mm_per_s": -11.0, "quadrupole_coupling_mm_per_s": -14.3, "Vzz_1e21_V_per_m2": -11.4, "asymmetry": 0.14, "Vzz_axis": "along c (towards a neighbouring Se)"}}}, "structure": {"cell": {"a": 9.598, "c": 12.063}, "sites": [["Eu", "3a", 0, 0, 0], ["Mo", "18f", 0.0146, 0.1666, 0.4083], ["Se", "6c", 0, 0, 0.243], ["Se", "18f", 0.0021, 0.3718, 0.2506]], "relaxed_in": "r²SCAN", "starting_structure": "a calculated one from the Materials Project"}, "ground_state": {"method": "r²SCAN", "program": "dft", "energy_above_hull_meV_per_atom": 0, "magnetic_order": "antiferromagnetic", "kind_of_order_is_decided_in_this_method": false}, "notes_on_the_results": {"notes": ["No hyperfine field is given, since in our tests at Eu and Gd its contact part was 3 to 8 times the whole measured field.", "The remaining notes are on the crystal's structure and ground state.", "The magnetic order is undecided, since the lowest states are too close to rank with confidence.", "A distortion to a lower symmetry strains the crystal by up to 0.7% and shifts atoms by up to 0.03 Å, which is averaged out in the structure that is given.", "The ground state's Fermi level lies about 0.3 eV below a gap of about 1.1 eV, with 4 holes between them for every 30 atoms. r²SCAN puts europium's filled 4f states too high, which often closes a gap. In that functional the crystal's electrons nearly fill whole bands, so the real one may well be a semiconductor."]}, "run_times": {"this_property": ["r²SCAN single point with electric field gradients, 2 runs (30 atoms, spin-polarised): 2.5 min (96 k-points) and 4.9 min (160 k-points) on 16 vCPUs (AMD EPYC)."]}}